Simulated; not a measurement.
{"formula": "C9H4N2O4Pb", "space_group": "P2_1/c", "property": "one free layer's structure and bands, and the energy to peel it off the crystal", "method": {"name": "r²SCAN+rVV10, with HSE06 for the gap that is marked so", "program": "dft", "known_error": "In our tests its exfoliation energies lay within the wide scatter of measurements for three crystals and 35% under the one measurement for a fourth, the gaps of 11 monolayers were on average a fifth narrower than tunnelling spectra give on a substrate (which itself narrows them), and the ionisation energies of three dichalcogenides were within 0.15 eV of the usual values on a substrate, so that with the narrow gaps their affinities came out 0.4 to 0.6 eV too large, while wide-gap BN's ionisation energy was 1.5 eV too small. Those tests were all without HSE06."}, "notes": ["The layers touch through hydrogen atoms and may be held by hydrogen bonds, which hold none of the crystals in our tests.", "Here k is in the reciprocal vectors of the layer's cell.", "The layer's other figures leave out spin–orbit coupling.", "The shortest contact between the crystal's layers is O–H.", "The layer was relaxed with about 14 Å of vacuum between its images, keeping its symmetry, and wasn't tested for distortions or unstable vibrations. Its cell is converged to about 0.3% by its stress, with any steps made between relaxations in fixed cells.", "The space group and the ground state are the bulk crystal's, as are the sizes of the errors in the later notes, though their warnings about the method hold for the layer too.", "The remaining notes are on the crystal's structure and ground state.", "The gap in r²SCAN+rVV10 is typically 20 to 30% too narrow, by our tests."], "caution": "Some of these results are doubtful; see the notes after them.", "values": {"exfoliation_energy_meV_per_Å2": 43.1, "exfoliation_energy_meV_per_atom": 34, "exfoliation_energy_without_relaxing_the_layer_meV_per_Å2": 52.5, "layer_band_gap_eV": 3.55, "layer_gap_is_direct": null, "layer_least_direct_gap_eV": 3.56, "layer_least_direct_gap_at": "Γ", "layer_band_gap_hse06_eV": 4.35, "layer_band_gap_with_spin_orbit_eV": 3.51, "layer_ionisation_energy_eV": 4.97, "layer_electron_affinity_eV": 1.41, "layer_magnetic_order": "none", "layer_thickness_between_outermost_nuclei_Å": 12.77, "layer_strain_when_freed_percent": {"least": -1.1, "greatest": 0.5}, "layer_spacing_in_the_crystal_Å": 12.82, "shortest_contact_between_layers_Å": 1.72}, "structure": {"free_layer": {"layer_group_in_its_standard_setting": "p2_1/b11", "cell": {"a": 6.693, "b": 9.432, "gamma": 90.0}, "columns": ["element", "x", "y", "height_Å"], "atoms": [["Pb", 0.3709, 0.1397, -1.572], ["Pb", 0.8709, 0.3603, -1.572], ["Pb", 0.1291, 0.6397, 1.572], ["Pb", 0.6291, 0.8603, 1.572], ["C", 0.2687, 0.6252, -4.881], ["C", 0.7687, 0.8748, -4.881], ["C", 0.2847, 0.0044, -4.62], ["C", 0.7847, 0.4956, -4.62], ["C", 0.2812, 0.7691, -4.618], ["C", 0.7812, 0.7309, -4.618], ["C", 0.2558, 0.3771, -4.06], ["C", 0.7558, 0.1229, -4.06], ["C", 0.2865, 0.533, -3.8], ["C", 0.7865, 0.967, -3.8], ["C", 0.3153, 0.8215, -3.322], ["C", 0.8153, 0.6785, -3.322], ["C", 0.3207, 0.5851, -2.496], ["C", 0.8207, 0.9149, -2.496], ["C", 0.3359, 0.7294, -2.244], ["C", 0.8359, 0.7706, -2.244], ["C", 0.3395, 0.4822, -1.353], ["C", 0.8395, 0.0177, -1.353], ["C", 0.1605, 0.9822, 1.353], ["C", 0.6605, 0.5177, 1.353], ["C", 0.1641, 0.2294, 2.244], ["C", 0.6641, 0.2706, 2.244], ["C", 0.1793, 0.0851, 2.496], ["C", 0.6793, 0.4149, 2.496], ["C", 0.1847, 0.3215, 3.322], ["C", 0.6847, 0.1785, 3.322], ["C", 0.2135, 0.033, 3.8], ["C", 0.7135, 0.467, 3.8], ["C", 0.2442, 0.8771, 4.06], ["C", 0.7442, 0.6229, 4.06], ["C", 0.2188, 0.2691, 4.618], ["C", 0.7188, 0.2309, 4.618], ["C", 0.2153, 0.5044, 4.62], ["C", 0.7153, 0.9956, 4.62], ["C", 0.2313, 0.1252, 4.881], ["C", 0.7313, 0.3748, 4.881], ["O", 0.2991, 0.3287, -5.165], ["O", 0.7991, 0.1713, -5.165], ["O", 0.1796, 0.3043, -3.081], ["O", 0.6796, 0.1957, -3.081], ["O", 0.4954, 0.4092, -1.251], ["O", 0.9954, 0.0908, -1.251], ["O", 0.1926, 0.4738, -0.558], ["O", 0.6926, 0.0262, -0.558], ["O", 0.3074, 0.9738, 0.558], ["O", 0.8074, 0.5262, 0.558], ["O", 0.0046, 0.9092, 1.251], ["O", 0.5046, 0.5908, 1.251], ["O", 0.3204, 0.8043, 3.081], ["O", 0.8204, 0.6957, 3.081], ["O", 0.2009, 0.8287, 5.165], ["O", 0.7009, 0.6713, 5.165], ["N", 0.2643, 0.8887, -5.412], ["N", 0.7643, 0.6113, -5.412], ["N", 0.3175, 0.9679, -3.369], ["N", 0.8175, 0.5321, -3.369], ["N", 0.1825, 0.4679, 3.369], ["N", 0.6825, 0.0321, 3.369], ["N", 0.2357, 0.3887, 5.412], ["N", 0.7357, 0.1113, 5.412], ["H", 0.2281, 0.8921, -6.386], ["H", 0.7281, 0.6079, -6.386], ["H", 0.2421, 0.5815, -5.867], ["H", 0.7421, 0.9185, -5.867], ["H", 0.2754, 0.1133, -4.98], ["H", 0.7754, 0.3868, -4.98], ["H", 0.3612, 0.7699, -1.242], ["H", 0.8612, 0.7301, -1.242], ["H", 0.1388, 0.2699, 1.242], ["H", 0.6388, 0.2301, 1.242], ["H", 0.2246, 0.6133, 4.98], ["H", 0.7246, 0.8868, 4.98], ["H", 0.2579, 0.0815, 5.867], ["H", 0.7579, 0.4185, 5.867], ["H", 0.2719, 0.3921, 6.386], ["H", 0.7719, 0.1079, 6.386]], "relaxed_in": "r²SCAN+rVV10"}, "bulk_crystal": {"cell": {"a": 13.052, "b": 9.532, "c": 6.658, "beta": 100.77}, "sites": [["Pb", "4e", 0.1232, 0.1303, 0.1776], ["C", "4e", 0.1018, 0.0239, 0.6944], ["C", "4e", 0.171, 0.7202, 0.2277], ["C", "4e", 0.1912, 0.5773, 0.2378], ["C", "4e", 0.2562, 0.6893, 0.761], ["C", "4e", 0.2944, 0.5246, 0.2864], ["C", "4e", 0.3135, 0.1289, 0.8272], ["C", "4e", 0.3586, 0.742, 0.8006], ["C", "4e", 0.3615, 0.512, 0.799], ["C", "4e", 0.3793, 0.6153, 0.3159], ["O", "4e", 0.0401, 0.0286, 0.8203], ["O", "4e", 0.0923, 0.1003, 0.538], ["O", "4e", 0.2421, 0.1972, 0.8946], ["O", "4e", 0.3974, 0.1819, 0.8017], ["N", "4e", 0.2611, 0.5446, 0.7625], ["N", "4e", 0.4232, 0.6265, 0.8249], ["H", "4e", 0.0918, 0.7605, 0.1937], ["H", "4e", 0.3903, 0.0952, 0.3075], ["H", "4e", 0.4581, 0.5758, 0.3592], ["H", "4e", 0.5014, 0.6305, 0.8153]], "relaxed_in": "r²SCAN+rVV10", "starting_structure": "a measured one from the Crystallography Open Database"}}, "ground_state": {"method": "r²SCAN+rVV10", "program": "dft", "energy_above_hull_meV_per_atom": 168, "magnetic_order": "none"}, "notes_on_the_results": {"notes": ["The layer changes its shape when it's freed, with atoms moving by up to 1.0 Å.", "The layer's gap comes out indirect, with its valence top at Γ and its conduction bottom at a point near k = (0.1, 0.21), but by under 0.1 eV, too little for the method to settle.", "In HSE06, by the DFT code, at the same positions and without spin–orbit coupling, the layer's gap is 4.35 eV, direct or nearly so. The crystal's gap in HSE06 is 4.05 eV.", "In the DFT code's r²SCAN+rVV10, the layer's gap is 3.51 eV with spin–orbit coupling and 3.55 eV without."]}, "run_times": {"this_property": ["r²SCAN+rVV10 single point, 14 runs (80 atoms): from 9 s (36 k-points) to 35 s (12 k-points, cell with vacuum) on 16 vCPUs, summing to 4.0 min.", "r²SCAN+rVV10 relaxation in a fixed cell, 8 runs (80 atoms): from 25 s (36 k-points, 10 steps) to 53 s (36 k-points, 11 steps) on 16 vCPUs, summing to 4.7 min.", "r²SCAN+rVV10 single point with band energies, 4 runs (80 atoms, cell with vacuum): from 34 s (12 k-points, bands at 37 k-points) to 2.1 min (8 k-points, bands at 50 k-points) on 16 vCPUs, summing to 4.1 min.", "HSE06 single point with band energies, 2 runs (80 atoms): 43 s (6 k-points, bands at 2 k-points) and 2.0 min (4 k-points, bands at 3 k-points, cell with vacuum) on 32 vCPUs (Intel Xeon).", "r²SCAN+rVV10+SOC single point with band energies (80 atoms, 9 k-points, bands at 13 k-points, cell with vacuum): 62 s on 16 vCPUs (AMD EPYC).", "Together these used 5.1 vCPU-hours."]}}